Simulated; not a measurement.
{"formula": "LiCa2AlSi2", "space_group": "Ibam", "property": "relaxed structure and formation energy", "method": {"name": "r²SCAN", "program": "dft", "known_error": "On alloys and other crystals with few anions or none in our tests, it missed measured formation enthalpies by 0.05 eV per atom and volumes by 1.5% on average. Its competing phases and elements may have used any of our builds. Put on one zero, their energies agreed within 0.13 meV per atom in nine of ten, but about one magnetic run in fifty ended in another state."}, "notes": ["A learned potential took the relaxation's first steps, and DFT finished it. No distortion of lower symmetry was looked for, except any that an order of spins or orbitals brings, so the crystal may be unstable against one.", "The hull is built from a list of measured and predicted phases of these elements, in the same method. Most of those were relaxed by a learned potential and then loosely by DFT, which in a few left the potential's cell as it was.", "The formation energy is relative to bcc Li, fcc Ca, fcc Al and diamond Si.", "Our list of phases has no other structure of this formula, so none was compared."], "caution": "Some of these results are doubtful; see the notes after them.", "structure": {"cell": {"a": 6.03, "b": 13.933, "c": 6.061}, "sites": [["Li", "4a", 0, 0, 0.25], ["Ca", "8j", 0.2393, 0.1658, 0], ["Al", "4b", 0.5, 0, 0.25], ["Si", "8j", 0.234, 0.3905, 0]], "relaxed_in": "r²SCAN", "before_relaxation": {"source": "a calculated one from the Alexandria database", "space_group": "Ibam", "cell": {"a": 6.019, "b": 14.013, "c": 6.064}, "sites": [["Li", "4a", 0, 0, 0.25], ["Ca", "8j", 0.24, 0.1662, 0], ["Al", "4b", 0.5, 0, 0.25], ["Si", "8j", 0.2351, 0.3899, 0]]}}, "values": {"formation_energy_eV_per_atom": -0.513, "energy_above_hull_meV_per_atom": 0, "cohesive_energy_eV_per_atom": 3.62, "band_gap_eV": 0.0, "states_at_fermi_level_per_eV_per_atom": 0.08, "unenhanced_sommerfeld_coefficient_mJ_per_K2_per_mol_of_atoms": 0.18, "density_g_per_cm3": 2.22, "volume_Å3_per_atom": 21.22, "magnetic_order": "none", "dimensions_of_bonding": 3, "is_polar": false, "nearest_neighbours_Å": {"Al–Si": 2.57, "Li–Si": 2.68, "Ca–Si": 3.08}, "neighbours": {"Li": "4 Si at 2.68 Å, 2 Al at 3.02 Å, 2 Li at 3.03 Å and 4 Ca at 3.12 Å", "Ca": "5 Si (1 at 3.08, 3 at 3.13 and 1 at 3.15 Å), 2 Li at 3.12 Å, 2 Al at 3.18 Å and 4 Ca (2 at 3.82 and 2 at 3.83 Å)", "Al": "4 Si at 2.57 Å, 2 Li at 3.02 Å, 2 Al at 3.03 Å and 4 Ca at 3.18 Å", "Si": "2 Al at 2.57 Å, 2 Li at 2.68 Å and 5 Ca (1 at 3.08, 3 at 3.13 and 1 at 3.15 Å)"}, "lowest_mixture_of_other_formulas": [{"formula": "CaSi", "space_group": "Cmcm", "share_of_atoms": 0.533, "formation_energy_eV_per_atom": -0.609, "structure_is_from": "the Materials Project"}, {"formula": "Li5AlSi2", "space_group": "P-4m2", "share_of_atoms": 0.267, "formation_energy_eV_per_atom": -0.284, "structure_is_from": "our own calculations"}, {"formula": "CaAl2", "space_group": "Fd-3m", "share_of_atoms": 0.2, "formation_energy_eV_per_atom": -0.363, "structure_is_from": "the Materials Project"}], "energy_above_that_mixture_meV_per_atom": -40}, "notes_on_the_results": {"notes": ["The states at the Fermi level are averaged over about 0.1 eV. Its bands overlap so little that this average may be what gives it most of them, so they and the Sommerfeld coefficient are only rough.", "The relaxed crystal is itself among the listed phases, one from Alexandria.", "No moments survive from a start with parallel spins.", "It has no gap, as the valence and conduction bands overlap, by at least 0.13 eV.", "Its bands, in r²SCAN, touch or overlap only slightly, and that functional can close a real gap."]}, "run_times": {"relaxation_and_ground_state": ["The learned potential PET-MAD, first guess at the structure, which DFT may not use (12 atoms): 12 s on 4 vCPUs (AMD EPYC).", "r²SCAN single point, 3 runs (12 atoms): from 13 s (128 k-points, light settings) to 23 s (128 k-points, spin-polarised, light settings) on 4 vCPUs (Intel Xeon), summing to 57 s.", "r²SCAN single point (12 atoms, 432 k-points): 8 s on 16 vCPUs (Intel Xeon).", "r²SCAN relaxation (12 atoms, 147 k-points, 4 steps): 16 s on 16 vCPUs (Intel Xeon).", "r²SCAN single point with band energies, 3 runs (12 atoms, 200 k-points): from 15 s (bands at 33 k-points) to 18 s (bands at 169 k-points) on 16 vCPUs (Intel Xeon), summing to 49 s.", "Together these used 24 vCPU-minutes."]}}